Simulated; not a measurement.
{"title": "C₂H₅* → C₂H₅(g), at a surface In atom on InAs(110)", "sort": "desorption of a radical", "process": "epitaxy on InAs from the vapour, or its doping, pretreatment or contamination", "equation": "C₂H₅* → C₂H₅(g)", "surface": "InAs(110): unreconstructed, and the face of cleavage rather than the usual one of growth. It is clean but for the reacting site. The site is two bonded surface atoms (In and As), of which the first bears C₂H₅ and the second nothing. The step takes place at the first of those two atoms. In the equation, * marks a group on the surface.", "series": [{"series": "desorption of a radical, as the reaction changes (crystal: InAs; face: (110); cover of the other sites: none; other atom's group: nothing; at a surface In atom)", "what_changes": "the reaction", "here": "C₂H₅* → C₂H₅(g)"}, {"series": "desorption of a radical, as the crystal changes (reaction: C₂H₅* → C₂H₅(g); face: (110); cover of the other sites: none; other atom's group: nothing)", "what_changes": "the crystal", "here": "InAs, at a surface In atom"}, {"series": "desorption of a radical, as the face changes (reaction: C₂H₅* → C₂H₅(g); crystal: InAs; cover of the other sites: none; other atom's group: nothing)", "what_changes": "the face", "here": "(110), at a surface In atom"}], "method": {"slab": "The slab has 5 atomic layers, and was built at the bulk's r²SCAN+rVV10 lattice constants. Its lowest layer is held, as is the underside's ending of H. The top's reconstruction and cover were chosen, and weren't tested against others. For this record DFT relaxed all but the 24 held atoms of the slab's 79 (In₃₀As₃₀C₂H₁₇), in a periodic cell of 12.90 by 12.17 Å at 90° (1.57 nm²) that is 27.5 Å high.", "dft": "Plane-wave PAW DFT in our DFT code, with a cutoff of 510 eV (around which the plane waves fade out), a 2×2 mesh of k-points shifted from Γ by 0.5 and 0.5 of a step, Gaussian smearing of 0.02 eV and a dipole correction. Each gas is one molecule in a box, at the same cutoff. Structures were converged on r²SCAN+rVV10's own forces, to 0.03 eV/Å unless a doubt says otherwise, by our optimiser, in which a learned potential only chooses the next point. Each energy is then a single point with a search for lower electronic states, magnetic ones included. The values in HSE06-D3(BJ), rev-vdW-DF2, RPBE and ωB97M-V are such single points on r²SCAN+rVV10's structures, and not those methods' own minima or saddles. RPBE has no dispersion term, so can put a state that dispersion binds, as it does a large adsorbed molecule, far too high.", "search": "Where a state's sites or forms were searched, that was done with the potential PET-MAD (PET-MAD-S 1.6, learned from r²SCAN without spin), with D3(BJ) added. DFT relaxed the lowest few, and its lowest is given, passing over any that were seen to have split or swapped atoms. A lower form may exist."}, "known_errors": ["Too few measurements were found to check this sort of step. Against the measured barrier to methyl's desorption from GaAs(001), whose face and coverage needn't be ours, r²SCAN+rVV10 was 0.37 eV too low (19% of its size). On the same structures the error was 0.26 eV (13%) in HSE06-D3(BJ), 0.36 eV (18%) in rev-vdW-DF2, 0.74 eV (38%) in RPBE.", "On our structures, mostly of non-metals, VASP's single points repeated 133 of r²SCAN+rVV10's barriers to 0.008 eV on average (1% of their mean size), and 159 reaction energies to 0.012 eV (1%). A finer k-mesh moved such values by under 0.01 eV on average (under 1%), and by 0.17 eV at most.", "Energies are electronic ones, extrapolated to no smearing, with no zero-point, thermal or entropy terms and no spin–orbit coupling. They hold for this slab and coverage, and the slab's size wasn't varied for this case."], "values": [{"quantity": "desorption energy", "definition": "The energy that it takes to break the In–C bond and carry the radical to the gas, with the surface relaxed before and after. No path between the two was calculated.", "eV": {"r²SCAN+rVV10": 0.84, "HSE06-D3(BJ)": 0.94, "rev-vdW-DF2": 0.93, "RPBE": 0.49}, "agreement": "The slab's 3 methods with dispersion agree on the sign, and span 0.10 eV, or 12% of r²SCAN+rVV10's value. RPBE, without dispersion, has the same sign as r²SCAN+rVV10."}], "states": {"about": "All of these are r²SCAN+rVV10's, unless a key names another method. An atom's number is its place in the cell, and a bonded neighbour is any atom within about 1.3 times the sum of the covalent radii, which at a saddle can be a mere contact. Atoms' moments are Hirshfeld's. A slab's gap and edges are those of the whole thin slab at its k-points, surface states and underside included, so they aren't the material's own. Those points omit Γ, so they can overstate even the slab's gap, and serve only to compare states. Where a molecule has no bound empty level, its LUMO is a state of its box. The dipole is the whole cell's, and is positive where its positive end is on top.", "each": [{"state": "the surface before", "formula": "In₃₀As₃₀C₂H₁₇", "forms_relaxed_by_dft": 2, "bonded_neighbours_Å": {"In8": "C73 2.18, As4 2.63, As20 2.67, As5 2.78", "C73": "H78 1.09, H79 1.09, C74 1.52, In8 2.18"}, "bader_charges_e": {"In8": 0.93, "C73": -0.31}, "moments_muB": {"cell": 1.0, "As5": 0.68}, "gap_eV": {"r²SCAN+rVV10": 0.64, "HSE06-D3(BJ)": 1.04}, "band_edges_from_the_vacuum_eV": {"r²SCAN+rVV10": {"highest_filled": -5.28, "lowest_empty": -4.64}, "HSE06-D3(BJ)": {"highest_filled": -5.44, "lowest_empty": -4.41}}, "dipole_e_Å": 0.16, "positions_Å": "As4 2.11 4.22 16.32; As5 6.35 4.63 15.88; In8 3.99 6.06 16.19; As20 4.30 7.43 13.92; C73 4.30 7.23 18.01; C74 4.44 6.34 19.24; H78 5.19 7.84 17.84; H79 3.45 7.91 18.09"}, {"state": "the surface after", "formula": "In₃₀As₃₀H₁₂", "forms_relaxed_by_dft": 2, "bonded_neighbours_Å": {"In8": "As20 2.60, As5 2.61, As4 2.61"}, "bader_charges_e": {"In8": 0.74}, "gap_eV": {"r²SCAN+rVV10": 1.79, "HSE06-D3(BJ)": 2.13}, "band_edges_from_the_vacuum_eV": {"r²SCAN+rVV10": {"highest_filled": -5.36, "lowest_empty": -3.57}, "HSE06-D3(BJ)": {"highest_filled": -5.51, "lowest_empty": -3.38}}, "dipole_e_Å": 0.12, "positions_Å": "As4 2.15 4.25 16.28; As5 6.45 4.25 16.28; In8 4.30 5.54 15.56; As20 4.30 7.51 13.86"}, {"state": "C₂H₅ in the gas", "formula": "C₂H₅", "bonded_neighbours_Å": {"C1": "H6 1.08, H7 1.08, C2 1.48"}, "bader_charges_e": {"C1": -0.07}, "moments_muB": {"molecule": 1.0, "C1": 0.74}, "homo_lumo_gap_eV": {"r²SCAN+rVV10": 3.42, "HSE06-D3(BJ)": 4.01}}]}, "run_times": ["relaxations with the learned potential PET-MAD and D3(BJ), 2 runs (72 to 79 atoms): 22 to 29 s each on 8 vCPUs (AMD EPYC).", "r²SCAN+rVV10 relaxation in our DFT code, with the learned potential PET-MAD choosing the steps, 4 runs (72 to 79 atoms): 62 to 672 s each on 16 vCPUs (AMD EPYC).", "r²SCAN+rVV10 single point in our DFT code, with a search for lower electronic states, 4 runs (72 to 79 atoms): 103 to 964 s each on 16 vCPUs (AMD EPYC, AMD EPYC 9755, Intel Xeon).", "rev-vdW-DF2 single point in our DFT code, with a search for lower electronic states, 2 runs (72 to 79 atoms): 68 to 208 s each on 16 vCPUs (AMD EPYC, Intel Xeon 6975P-C).", "RPBE single point in our DFT code, with a search for lower electronic states, 2 runs (72 to 79 atoms): 62 to 202 s each on 16 vCPUs (AMD EPYC, AMD EPYC 9755).", "HSE06-D3(BJ) single point in our DFT code, with a search for lower electronic states (79 atoms): 28 s on one H100.", "HSE06-D3(BJ) single point in our DFT code, with a search for lower electronic states (72 atoms): 30 s on one H200.", "ωB97M-V single point in our DFT code, with a search for lower electronic states (72 atoms): 80 s on one H200.", "r²SCAN+rVV10 relaxation of a molecule in our DFT code, with the learned potential PET-MAD choosing the steps (7 atoms): 41 s on 8 vCPUs (AMD EPYC).", "r²SCAN+rVV10 single point of a molecule in our DFT code, with a search for lower electronic states (7 atoms): 25 s on 8 vCPUs (AMD EPYC).", "rev-vdW-DF2 single point of a molecule in our DFT code, with a search for lower electronic states (7 atoms): 16 s on 8 vCPUs (AMD EPYC).", "RPBE single point of a molecule in our DFT code, with a search for lower electronic states (7 atoms): 10 s on 8 vCPUs (AMD EPYC).", "HSE06-D3(BJ) single point of a molecule in our DFT code, with a search for lower electronic states (7 atoms): 13 s on 8 vCPUs (AMD EPYC).", "ωB97M-V single point of a molecule in our DFT code, with a search for lower electronic states (7 atoms): 29 s on 8 vCPUs (AMD EPYC)."]}